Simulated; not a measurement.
{"formula": "ZnAl2Se3S", "space_group": "P1", "property": "spin–orbit splittings at the band edges", "method": {"name": "r²SCAN with spin–orbit coupling", "program": "dft", "known_error": "In our tests on 11 semiconductors with no atom heavier than tellurium, r²SCAN's split-off energies were typically 5% under the measured ones (in Carrier and Wei, arXiv:cond-mat/0403409), while its gaps are usually too narrow, and its spin splittings have had only one test against measurement (Sakano et al., arXiv:1205.3005)."}, "notes": ["The bands, and so the gap, were made self-consistent with spin–orbit coupling, with no atom moved.", "The remaining notes are on the crystal's structure and ground state.", "The gap in r²SCAN is typically 20 to 30% too narrow, by our tests."], "structure": {"cell": {"a": 5.504, "b": 5.517, "c": 6.625, "alpha": 114.62, "beta": 113.78, "gamma": 90.62}, "sites": [["Zn", "1a", 0, 0, 0], ["Al", "1a", 0.5109, 0.5101, 0.9999], ["Al", "1a", 0.7537, 0.2659, 0.5098], ["Se", "1a", 0.1349, 0.1237, 0.7368], ["Se", "1a", 0.3843, 0.8765, 0.2668], ["Se", "1a", 0.8911, 0.4033, 0.2669], ["S", "1a", 0.63, 0.6201, 0.7523]], "relaxed_in": "r²SCAN", "starting_structure": "a calculated one from the Open Quantum Materials Database"}, "values": {"r²SCAN_gap_without_the_coupling_eV": 2.97, "r²SCAN_gap_with_the_coupling_eV": 2.93, "valence_top_at": "Γ", "conduction_bottom_at": "Γ", "valence_spin_splitting_meV": 0, "valence_spin_splitting_coefficient_α_eV_Å": 0.19, "conduction_spin_splitting_meV": 0, "conduction_spin_splitting_coefficient_α_eV_Å": 0.07}, "ground_state": {"method": "r²SCAN", "program": "dft", "energy_above_hull_meV_per_atom": 6, "magnetic_order": "none"}, "notes_on_the_results": {"notes": ["Without the coupling, neither edge is a threefold level that lies clear of the other bands, so no split-off energy is given.", "Spins at the valence edge: the band's two branches lie within 1 meV of each other. Near Γ they part by 2αk, with a linear coefficient α of 0.19 eV Å roughly along [1 1 0] and next to nothing across it. The spins keep mostly to one axis, roughly along [3 −1 2]. Their component along it makes up 100% of their squared length, with each direction of k weighted by its splitting squared. Rashba's pattern makes up 49% of the spins' squared length, with the same weights.", "Spins at the conduction edge: the band's two branches lie within 1 meV of each other. Near Γ they part by 2αk, with a linear coefficient α of 0.07 eV Å roughly along [1 −3 −2], under 0.05 roughly along [3 2 0], and next to nothing at right angles to both. The spins mix Rashba's pattern with Dresselhaus's. Their component along any one axis makes up at most 69% of their squared length, with each direction of k weighted by its splitting squared. Rashba's pattern makes up 69% of the spins' squared length, with the same weights."]}, "run_times": {"this_property": ["r²SCAN+SOC single point with band energies (7 atoms, 4×4×4 k-mesh, with a search for the band edges over many further k-points): 25 s on 16 vCPUs (AMD EPYC)."]}}